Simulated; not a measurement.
{"step": "Si–H + HF → Si–F + H₂", "site": "a dangling bond on Si, backed by two Ge and one O", "place": "0.4 Å into the Si₀.₇₅Ge₀.₂₅ from interface 4, the lower (001) face of Si₀.₇₅Ge₀.₂₅ under SiO₂", "stack": "HfO₂/SiO₂ on Si₀.₇₅Ge₀.₂₅(001)", "series": ["a molecule that takes the H off one passivated site (at H114, a dangling bond on Si, backed by two Ge and one O) in a stack of HfO₂/SiO₂ on Si₀.₇₅Ge₀.₂₅(001), by the molecule", "the step X–H + HF → X–F + H₂ (X is the site's own atom), at the dangling bonds in a stack of HfO₂/SiO₂ on Si₀.₇₅Ge₀.₂₅(001)", "X–H + HF → X–F + H₂ (X is the site's own atom), at the dangling bond that H114 leaves in a stack of HfO₂/SiO₂ on Si(001), and in stacks of the same bonding, by the channel's share of Ge"], "model": "The clean cell has 289 atoms and is 10.9 × 10.9 Å in the plane. It repeats 16 Å of Si₀.₇₅Ge₀.₂₅, 6 Å of amorphous SiO₂, 10 Å of amorphous HfO₂ and 6 Å of amorphous SiO₂, with no vacuum. The cell is a periodic stack of 16 Å of Si₀.₇₅Ge₀.₂₅(001), at Si's r²SCAN lattice in the plane, and 10 Å of amorphous HfO₂, of about 9.5 g/cm³, with 6 Å of amorphous SiO₂ between them on each side. The alloy is ordered, and its outermost plane on each face is all Si. The channel's two faces have 24 Si–O and 4 Si–H bonds, and 2 Si–Si between their own atoms. The film has just enough oxygen to close every shell. The learned potentials NEP89 and PET-MAD melted the film and cooled it over about 160 ps, with restraints that kept the faces' chosen bonds, the layers and a small dipole, and kept it from crystallising. It was chosen from several such quenches for a clean gap and a weak field in the channel, in r²SCAN, as HfO₂/SiO₂ on Si(001), whose elements were then changed. r²SCAN made and undid 12 defects in it, to let it settle, and relaxed its atoms and its period. A real interface has many local structures, and this is only one model.", "method": "Plane-wave PAW DFT in our DFT code, with waves that fade out about a cutoff of 510 eV and end at 561, the one k-point (¼, ¼, ¼) and 0.01 eV of Gaussian smearing. A model of springs sketched routes for this step, with its possible partners and the sides from which they meet. A learned potential followed those, and proposed 4 routes. The meta-GGA r²SCAN took a single point at each one's top, and relaxed the ends of each, with all atoms free in a fixed lattice. It ran a climbing-image nudged elastic band of five inner images on 3 of them, and the one with about the lowest top is given, with a preference for the named bonds and for low ends. The screened hybrid HSE06 then relaxed that route's ends and band again. The values in the double range-separated hybrid HISS are single points on HSE06's structures. The values in r²SCAN+rVV10 and the GGA RPBE are single points on r²SCAN's structures. The periodic images of each stage's fitted dipole are removed by this study's own model of layered dielectrics. Every functional's start, top and end were solved with a search for lower electronic states. This is one step at one site of one model, and another mechanism can be lower. The energies have no vibrations, tunnelling or temperature.", "known_errors": "Against 10 measured activation energies of H₂'s reaction with dangling bonds and of the H's loss, with zero-point terms, HSE06 was 0.35 eV off on average (16% of their size). That missed our marks, but beat predicting no change between like cases. The others' mean misses were: HISS 0.36 eV (17%), r²SCAN 0.39 eV (18%). At the Si and Ge of a channel, its barriers counted from H₂ in the gas were on average 0.33 eV too low (21%), and its energies to free an H atom 0.48 eV too high (18%). Some of the measured barriers count from H₂ dissolved in the oxide, which could move that first error by 0.1 eV (6%) either way. Those are all in Si, SiGe, SiC or SiO₂, and no other material's, passivant's or step's energy was checked. In 162 cases drawn at random, a wider search from another seed found a top over 0.1 eV lower in r²SCAN for 11, by up to 1.05 eV (65% of its barrier). In 124 cases, VASP's r²SCAN barrier on the same structures differed by 0.01 eV on average (0.9%). A site alone was relaxed once from the clean stack's structure, with no search for lower forms. ", "notes": ["In HSE06 the molecule starts bonded to Hf266, 0.61 eV under the separated parts, so the barrier from the start includes freeing it from there.", "In HSE06 the program warned that an end may lie above its minimum, which would make the barrier from it too low.", "In r²SCAN another route's end, with the products placed otherwise, lies 0.19 eV under this one's, so the barrier from there is that much higher.", "The two paths differ in whether Hf266–H290 changes, so some of the functionals' spread may come from that."], "conventions": "The reaction energy is the end's less the start's. Each is this route's own local minimum, with the reactants or the products side by side, and their lowest form can lie well under it. Atoms keep their numbers in the clean stack, but for added ones and the site's own H, which follow those, and z runs across the layers. Each near atom is given in one periodic image, so a bond may cross the cell's edge. An IAO charge is an atom's charge in our DFT code's intrinsic atomic orbitals.", "bonds_in_HSE06": {"broken": ["Si4–H290", "Hf266–F291", "F291–H292"], "formed": ["Si4–F291", "Hf266–H290", "H290–H292"]}, "barrier_eV": {"HSE06": 1.9, "HISS": 2.04, "r²SCAN": 1.93, "r²SCAN+rVV10": 1.95, "RPBE": 1.68}, "reverse_barrier_eV": {"HSE06": 2.59, "HISS": 2.76, "r²SCAN": 2.46, "r²SCAN+rVV10": 2.46, "RPBE": 2.25}, "reaction_energy_eV": {"HSE06": -0.69, "HISS": -0.72, "r²SCAN": -0.53, "r²SCAN+rVV10": -0.51, "RPBE": -0.57}, "eV over the neutral passivated site alone and HF in the gas": {"start": {"HSE06": -0.61, "HISS": -0.66, "r²SCAN": -0.83, "r²SCAN+rVV10": -1.0, "RPBE": -0.29}, "top": {"HSE06": 1.3, "HISS": 1.38, "r²SCAN": 1.1, "r²SCAN+rVV10": 0.95, "RPBE": 1.39}, "end": {"HSE06": -1.29, "HISS": -1.38, "r²SCAN": -1.36, "r²SCAN+rVV10": -1.51, "RPBE": -0.86}}, "eV over the neutral passivated site alone and H₂ in the gas": {"start": {"HSE06": 0.57, "HISS": 0.56, "r²SCAN": 0.54, "r²SCAN+rVV10": 0.4, "RPBE": 0.83}, "top": {"HSE06": 2.47, "HISS": 2.6, "r²SCAN": 2.47, "r²SCAN+rVV10": 2.36, "RPBE": 2.52}, "end": {"HSE06": -0.12, "HISS": -0.16, "r²SCAN": 0.0, "r²SCAN+rVV10": -0.1, "RPBE": 0.26}}, "reaction_energy_between_the_separated_parts_eV": {"HSE06": -1.17, "HISS": -1.22, "r²SCAN": -1.37, "r²SCAN+rVV10": -1.41, "RPBE": -1.13}, "agreement_of_the_functionals": {"spread_of_the_barrier": "0.36 eV, or 19% of HSE06's barrier", "all_give_the_reaction_energy_one_sign": true}, "paths": {"HSE06": {"distance_along_it_angstrom": [0.0, 2.17, 5.31, 7.15, 10.18, 12.96, 16.09], "uncorrected_energy_eV": [0.0, 0.12, 1.9, 0.1, 0.01, -0.47, -0.68], "lengths_angstrom": {"Si4–H290": [1.48, 1.5, 1.66, 2.46, 2.9, 3.25, 3.68], "Si4–F291": [4.41, 4.03, 2.0, 1.6, 1.6, 1.59, 1.6], "Hf266–H290": [4.65, 4.67, 5.97, 6.73, 5.22, 3.67, 2.45], "Hf266–F291": [2.3, 2.36, 3.93, 4.32, 4.64, 4.8, 4.67], "H290–H292": [3.72, 2.0, 1.08, 0.75, 0.74, 0.74, 0.75], "F291–H292": [0.97, 0.93, 1.09, 2.13, 2.54, 2.4, 2.94]}}, "r²SCAN": {"distance_along_it_angstrom": [0.0, 2.0, 3.83, 5.86, 7.13, 9.32, 9.84], "uncorrected_energy_eV": [0.0, 0.14, 0.46, 1.93, 0.3, -0.51, -0.53], "lengths_angstrom": {"Si4–H290": [1.49, 1.51, 1.51, 1.69, 2.51, 3.16, 3.36], "Si4–F291": [4.42, 4.03, 3.5, 2.01, 1.62, 1.6, 1.6], "Hf266–F291": [2.29, 2.34, 2.86, 4.33, 4.62, 4.8, 4.81], "H290–H292": [3.73, 1.88, 1.51, 0.98, 0.74, 0.74, 0.74], "F291–H292": [0.98, 0.94, 0.95, 1.2, 1.95, 2.38, 2.46]}}}, "hydrogen's_vibrations_in_r²SCAN": {"moving_atoms_with_all_others_held": ["H290", "H292"], "harmonic_modes_per_cm": {"start": [638, 736, 833, 955, 2155, 2886], "top": ["871i", 273, 1038, 1103, 1704, 1991], "end": [123, 235, 328, 406, 456, 4386]}, "zero_point_energy_to_add_eV": {"barrier": {"H": -0.13, "D": -0.092}, "reverse_barrier": {"H": 0.011, "D": 0.008}, "reaction_energy": {"H": -0.141, "D": -0.099}}}, "rates": {"about": "Estimates as (kT/h) exp(−barrier/kT), with any zero-point term above, and with no entropy or tunnelling. They are for atoms that already lie as at that end, so the supply of a reactant isn't in them. A barrier under 0.15 eV has none, nor has a path with no top between its ends, or an end that is held or that lies over a dip. The isotope ratio is from the harmonic partition functions of the modes above. An error of 0.1 eV is a factor of 18 at 125 °C, and of 6 at 400 °C.", "forward at 125 °C": {"log10_per_second": {"HSE06": -9.5, "HISS": -11.3, "r²SCAN": -9.9, "r²SCAN+rVV10": -10.1, "RPBE": -6.7}, "spread_in_decades": 4.6, "rate_over_that_with_D_for_every_moving_H": 3.1}, "forward at 400 °C": {"log10_per_second": {"HSE06": -0.1, "HISS": -1.2, "r²SCAN": -0.3, "r²SCAN+rVV10": -0.5, "RPBE": 1.5}, "spread_in_decades": 2.7, "rate_over_that_with_D_for_every_moving_H": 2.1}, "reverse at 125 °C": {"log10_per_second": {"HSE06": -20.0, "HISS": -22.2, "r²SCAN": -18.4, "r²SCAN+rVV10": -18.4, "RPBE": -15.7}, "spread_in_decades": 6.5, "rate_over_that_with_D_for_every_moving_H": 1.9}, "reverse at 400 °C": {"log10_per_second": {"HSE06": -6.3, "HISS": -7.6, "r²SCAN": -5.4, "r²SCAN+rVV10": -5.4, "RPBE": -3.8}, "spread_in_decades": 3.8, "rate_over_that_with_D_for_every_moving_H": 1.9}}, "electrons_in_HSE06": {"gap of Si₀.₇₅Ge₀.₂₅, eV": 0.91, "start": {"iao_charges": {"H290": -0.1, "F291": -0.43, "H292": 0.47, "Si4": 0.74}}, "top": {"iao_charges": {"H290": -0.18, "F291": -0.48, "H292": 0.38, "Si4": 0.92}}, "end": {"iao_charges": {"H290": 0.05, "F291": -0.54, "H292": 0.02, "Si4": 1.18}}}, "ends_in_HSE06": {"start": [{"atom": "H290", "bonds_angstrom": {"Si4": 1.485}}, {"atom": "F291", "bonds_angstrom": {"H292": 0.967, "Hf266": 2.302}, "bond_angles_degrees": [115.8]}, {"atom": "H292", "bonds_angstrom": {"F291": 0.967}}, {"atom": "Si4", "bonds_angstrom": {"H290": 1.485, "O110": 1.632, "Ge10": 2.357, "Ge15": 2.363}, "bond_angles_degrees": [103.7, 105.2, 109.2, 111.5, 112.3, 114.3]}], "end": [{"atom": "H290", "bonds_angstrom": {"H292": 0.755, "Hf266": 2.455}, "bond_angles_degrees": [83.6]}, {"atom": "F291", "bonds_angstrom": {"Si4": 1.599}}, {"atom": "H292", "bonds_angstrom": {"H290": 0.755}}, {"atom": "Si4", "bonds_angstrom": {"F291": 1.599, "O110": 1.616, "Ge10": 2.348, "Ge15": 2.357}, "bond_angles_degrees": [104.5, 106.1, 106.6, 111.6, 113.3, 113.9]}]}, "near_atoms_in_HSE06_angstrom": {"start": {"H292": [-1.08, 0.76, -3.36], "H290": [-0.34, -0.34, 0.11], "F291": [-0.86, -0.12, -3.02], "Si4": [-0.99, -0.91, 1.31], "O115": [2.0, 1.75, 0.08], "O152": [0.08, 2.51, -1.49], "O110": [-2.11, -2.01, 0.85], "Si185": [1.7, 2.2, -1.43], "O199": [2.17, 1.04, -2.45], "Ge15": [0.53, -2.12, 2.67], "Ge10": [-2.23, 0.64, 2.58], "O155": [-2.72, -2.31, -2.14], "Si228": [-1.0, 3.74, -1.59], "Si3": [-3.06, -3.24, 1.33], "Si211": [2.35, 1.23, -4.06], "O192": [0.47, -2.33, -4.26], "O134": [1.44, 0.05, -4.72], "Hf266": [-2.01, -1.88, -3.94], "O267": [-1.87, 2.02, -4.06], "O187": [-3.08, -0.07, -4.37], "O232": [-4.23, 1.78, -2.69], "Si19": [-3.54, -0.78, 4.01], "Si224": [-3.47, 1.46, -4.03], "Si166": [1.66, -1.5, -5.08], "Si181": [-1.29, 3.54, -4.46], "O219": [-1.68, -1.39, -6.04], "Hf126": [-2.56, 0.43, -6.49]}, "top, those over 0.1 Å from the start": {"H292": [0.0, 0.0, 0.0], "H290": [0.23, 0.23, 1.03], "F291": [-0.66, -0.62, -0.61], "Hf266": [-2.06, -1.95, -4.03], "O267": [-1.87, 2.1, -4.13], "O187": [-2.91, -0.07, -4.31]}, "end, those over 0.1 Å from the start": {"H292": [-0.53, -0.3, -2.87], "H290": [-0.92, -0.56, -2.28], "F291": [-0.35, -0.33, 0.06], "O134": [1.35, 0.03, -4.65], "O187": [-2.97, -0.07, -4.3]}}, "other_routes_in_r²SCAN": ["Its end relaxed to quite another structure.", "Its top lies 0.06 eV under the given one's, and in it O134–H292 also breaks and F291–H292 doesn't change as named.", "Its top lies 0.08 eV over the given one's."], "run_times": ["r²SCAN relaxation in our DFT code (289 atoms): 197 s on 16 vCPUs (AMD EPYC).", "r²SCAN single point with a search for lower states in our DFT code, 5 runs (289 to 291 atoms): 242 to 396 s each on 32 vCPUs (AMD EPYC, Intel Xeon).", "sketches of the reaction's routes from a model of springs: 3 s on 2 vCPUs (AMD EPYC).", "searches for saddles and their ends with a learned potential, and not DFT (291 atoms): 72 s on one shared H100.", "r²SCAN single point in our DFT code, 4 runs (291 atoms): 74 to 126 s each on 16 vCPUs (AMD EPYC 9R45, Intel Xeon).", "r²SCAN relaxation of a reaction's end in our DFT code, 9 runs (289 to 291 atoms): 258 to 699 s each on 16 vCPUs (AMD EPYC, Intel Xeon).", "r²SCAN elastic band in our DFT code, 3 runs (291 atoms): 1,827 to 3,813 s each on 32 vCPUs (AMD EPYC, Intel Xeon).", "HSE06 relaxation in our DFT code (289 atoms): 642 s on 32 vCPUs (AMD EPYC).", "HSE06 single point with a search for lower states in our DFT code (289 atoms): 87 s on one H200.", "HSE06 relaxation of a reaction's end in our DFT code (291 atoms): 500 s on 32 vCPUs (Intel Xeon).", "HSE06 relaxation of a reaction's end in our DFT code, 2 runs (289 to 291 atoms): 23 to 58 s each on one H100.", "HSE06 elastic band in our DFT code (291 atoms): 6,830 s on 60 vCPUs (AMD EPYC).", "HSE06 single point with a search for lower states in our DFT code, 4 runs (289 to 291 atoms): 80 to 97 s each on one H100.", "HISS single point with a search for lower states in our DFT code, 5 runs (289 to 291 atoms): 99 to 118 s each on one H100.", "RPBE single point with a search for lower states in our DFT code, 5 runs (289 to 291 atoms): 91 to 261 s each on 32 vCPUs (AMD EPYC, AMD EPYC 9755, Intel Xeon).", "r²SCAN+rVV10 single point with a search for lower states in our DFT code, 5 runs (289 to 291 atoms): 119 to 323 s each on 32 vCPUs (AMD EPYC, Intel Xeon).", "r²SCAN displacements of hydrogen in our DFT code, 3 runs (291 atoms): 977 to 1,639 s each on 16 vCPUs (Intel Xeon, Intel Xeon Platinum 8488C)."]}